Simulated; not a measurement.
{"formula": "KTiVCl6", "space_group": "C2/c", "property": "refractive index and optical absorption", "method": {"name": "r²SCAN+U+rVV10 by independent particles, moved to HSE06's gap, without excitons, local fields, phonons or spin–orbit coupling", "program": "dft", "known_error": "We have no test on magnets, and in our tests on 54 other crystals with direct gaps over 1.2 eV, it missed the refractive index measured below the gap by 3% on average."}, "notes": ["In a magnet one shift for all transitions is crude, and those within an ion's own shell, which colour many such crystals, are missing.", "HSE06 can hold up moments and open a false gap in a compound that is really a metal, as many with one d electron or a mixed valence are.", "The onsets share the error of HSE06's gap. In our tests on 44 magnetic insulators of 3d metals, HSE06 missed the measured gap, mostly an edge of absorption, by 0.7 eV on average, and was usually too wide.", "The remaining notes are on the crystal's structure and ground state.", "The crystal's structure is within 0.1 Å of space group P-31c.", "In our tests on five chlorides and bromides, the gap in r²SCAN with a U was up to 1.5 eV too narrow.", "r²SCAN+U+rVV10 can choose the wrong magnetic order, or give one to a crystal that really has none.", "With a U, an order of the d orbitals can distort a crystal far more than it really does."], "structure": {"cell": {"a": 6.388, "b": 11.07, "c": 13.529, "beta": 90.05}, "sites": [["K", "4a", 0, 0, 0], ["Ti", "4e", 0, 0.3337, 0.25], ["V", "4e", 0, 0.6687, 0.25], ["Cl", "8f", 0.1333, 0.4982, 0.3527], ["Cl", "8f", 0.1778, 0.1856, 0.3526], ["Cl", "8f", 0.1872, 0.1823, 0.8544]], "relaxed_in": "r²SCAN+U+rVV10 (U = 1.4 eV on Ti and 1 eV on V)", "starting_structure": "a calculated one from the Alexandria database"}, "values": {"refractive_index_at_long_wavelengths": 1.76, "electronic_permittivity": 3.11, "refractive_index_at_589_nm": 1.85, "refractive_index_at_589_nm_by_polarisation": {"at 4° from c": 1.77, "along b": 1.85, "nearly perpendicular to the bc plane": 1.93}, "birefringence_at_long_wavelengths": 0.058, "birefringence_at_589_nm": 0.162, "abbe_number": null, "onset_of_direct_absorption_at_1_per_μm_eV": 2.33, "onset_above_band_gap_eV": 0.02, "onset_of_direct_absorption_at_10_per_μm_eV": 2.38, "direct_absorption_at_589_nm_per_μm": 0, "efficiency_of_an_ideal_solar_cell_0.5_μm_thick_by_direct_absorption_percent": 7.5}, "ground_state": {"method": "r²SCAN+U+rVV10", "program": "dft", "energy_above_hull_meV_per_atom": 10, "magnetic_order": "antiferromagnetic"}, "notes_on_the_results": {"notes": ["Every transition is moved up by 1.02 eV, which makes the least direct gap 2.33 eV, as in HSE06. That is also its band gap, to within 0.02 eV.", "The transition across r²SCAN+U+rVV10's least direct gap is forbidden or nearly so: its Kane energy 2|p|²/m is under 0.01 eV. No transition at that point up to 3.0 eV higher has a mean Kane energy of 1 eV. But absorption is strong just above that gap, so the transition across the least direct gap doesn't describe the edge.", "The polarisations' onsets lie close together: their spread, from where one reaches 1 per μm to where all do, is 0.07 eV.", "Up to 9 eV, the mean ε₂, smoothed by 0.1 eV, has 8 peaks, of which the lowest in energy and the most prominent are 0.78 at 2.4 eV, 3.2 at 7.2 eV, 3.5 at 8.2 eV and 3.2 at 8.7 eV.", "The mean index doesn't rise from 656 nm to 486, where it is 1.82 and 1.58, so it has no Abbe number.", "Sunlight (AM1.5G) offers 8.8 mA/cm² above the band gap of 2.31 eV, of which a film 500 nm thick on a mirror, with no reflection at its front, absorbs 4.1. With only the radiative loss of a perfect absorber with that gap, a film's efficiency would be 7.5%.", "The remaining notes are on the crystal's structure and ground state.", "The crystal's relaxation began in space group P-31c with 18 atoms in the primitive cell, and didn't keep that symmetry."]}, "run_times": {"this_property": ["HSE06 single point with band energies (36 atoms, 6 k-points, bands at 6 k-points, spin-polarised): 2.8 min on 32 vCPUs (Intel Xeon).", "r²SCAN+U+rVV10 single point with independent-particle optics (36 atoms, 48 k-points, 12-point k-mesh for the optics, 363 bands, k·p interpolation between the k-points, spin-polarised): 3.4 min on 16 vCPUs (Intel Xeon).", "r²SCAN+U+rVV10 single point with independent-particle optics (36 atoms, 48 k-points, 1 k-point for the optics, 94 empty bands, spin-polarised): 2.4 min on 16 vCPUs (Intel Xeon).", "Together these used 3.0 vCPU-hours."]}}